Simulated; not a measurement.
{"formula": "Ag2SnSe2S", "space_group": "Cmc2_1", "property": "infrared spectrum", "method": {"name": "r²SCAN+rVV10, from the harmonic vibrations at Γ and the Born charges, with the response to a field in r²SCAN", "program": "dft", "known_error": "In our tests of r²SCAN on 200 measured infrared and Raman lines of 41 crystals, half of the frequencies were within 1.6% and nine in ten within 7%, soft ones worst, but no intensity was compared with a measurement."}, "notes": ["By symmetry, the optical modes are 8A2, seen in Raman spectra alone; and 9A1 + 7B1 + 9B2, seen in both Raman and infrared spectra.", "The lines are at their harmonic, transverse frequencies. Stability away from Γ wasn't calculated. Intensities are areas, averaged over directions and for a mole of the formula as it's written. A relative one has the largest as 100, and is null where symmetry forbids the line. Brackets give the direction of the field that is absorbed. Only the main shares of the kinetic energy are given. A line with no motion named may still stretch bonds.", "The remaining notes are on the crystal's structure and ground state.", "The ground state's two gaps alone don't show whether spin–orbit coupling has inverted the bands.", "r²SCAN+rVV10 puts Cu's and Ag's filled d levels too high, so such a compound's gap is typically 0.6 to 1.1 eV too narrow, and can close."], "caution": "Some of these results are doubtful; see the notes after them.", "structure": {"cell": {"a": 12.493, "b": 7.324, "c": 6.826}, "sites": [["Ag", "8b", 0.1465, 0.1598, 0], ["Sn", "4a", 0, 0.3315, 0.4779], ["Se", "8b", 0.1699, 0.178, 0.3801], ["S", "4a", 0, 0.3517, 0.8466]], "relaxed_in": "r²SCAN+rVV10", "starting_structure": "a calculated one from the Alexandria database"}, "values": {"infrared_active_lines": 25, "strongest_line_cm-1": null}, "ground_state": {"method": "r²SCAN+rVV10", "program": "dft", "energy_above_hull_meV_per_atom": 39, "magnetic_order": "none"}, "notes_on_the_results": {"notes": ["In r²SCAN+rVV10 the gap is only 0.23 eV, under the 0.3 eV that we ask of an infrared spectrum. So the spectrum's numbers are only as calculated, and none but the number of lines counts as a value.", "The second strongest line, at 299 cm⁻¹, is 87% as strong as the strongest, so a small error could make them change places.", "The Born charges, as means over directions and each element's atoms, are 1.17 for Ag, 3.15 for Sn, −1.62 for Se and −2.25 for S.", "Spin–orbit coupling may invert the bands, and these values, which leave it out, could then be far off."]}, "run_times": {"this_property": ["r²SCAN+rVV10 finite-difference Γ-point phonons with their ground state (12 atoms, 120 k-points): 3.8 min on 16 vCPUs (AMD EPYC).", "r²SCAN DFPT permittivity and Born charges with their ground state (12 atoms, 120 k-points, further k-points of its own for the field's response): 4.3 min on 16 vCPUs (Intel Xeon).", "Together these used 2.2 vCPU-hours."]}}